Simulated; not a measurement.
{"formula": "SrCu2TiS4", "space_group": "I222", "property": "piezoelectric response", "method": {"name": "r²SCAN, from the Berry phases and stresses of strained cells, the Born charges and the vibrations at Γ, at 0 K", "program": "dft", "known_error": "In our tests of r²SCAN on three crystals like wurtzite, d₃₃ was 2 to 20% from the measured one, and a soft crystal's coefficients, or those whose electrons' and atoms' parts largely cancel, can be much further off."}, "notes": ["The remaining notes are on the crystal's structure and ground state.", "r²SCAN puts Cu's and Ag's filled d levels too high, so such a compound's gap is typically 0.6 to 1.1 eV too narrow, and can close."], "values": {"largest_longitudinal_e_C_per_m2": null, "largest_longitudinal_d_pC_per_N": null, "largest_shear_d_pC_per_N": null, "size_of_hydrostatic_d_pC_per_N": null, "largest_longitudinal_g_mV_m_per_N": null, "largest_thickness_coupling_k2_percent": null, "largest_shear_thickness_coupling_k2_percent": null, "largest_clamped_film_e31f_C_per_m2": null, "largest_harvesting_figure_GPa": null, "e_C_per_m2": null, "d_pC_per_N": null}, "structure": {"cell": {"a": 6.069, "b": 7.102, "c": 7.888}, "sites": [["Sr", "2a", 0, 0, 0], ["Cu", "4j", 0, 0.5, 0.1592], ["Ti", "2c", 0, 0, 0.5], ["S", "8k", 0.2113, 0.1852, 0.3281]], "relaxed_in": "r²SCAN", "starting_structure": "a calculated one from the Alexandria database"}, "ground_state": {"method": "r²SCAN", "program": "dft", "energy_above_hull_meV_per_atom": 81, "magnetic_order": "none"}, "notes_on_the_results": {"notes": ["No reliable coefficients were found. A vibration at Γ is imaginary, at 53i cm⁻¹, so in r²SCAN the crystal would distort, unless zero-point motion or heat holds it. The response to a strain is given only at a minimum. That vibration's kinetic energy is 77% Cu and 17% S. Moving the atoms along the vibration at 53i cm⁻¹ would lower the space group to C2."]}, "run_times": {"this_property": ["r²SCAN DFPT Γ-point phonons, permittivity and Born charges with their ground state (8 atoms, 6×6×6 k-mesh, further k-points of its own for the field's response): 2.0 min on 16 vCPUs (Intel Xeon)."]}}